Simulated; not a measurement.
{"formula": "La3PuO7", "space_group": "Cmcm", "property": "electric field gradients and quadrupole couplings", "method": {"name": "r²SCAN+U (U = 1 eV on Pu)", "program": "dft", "known_error": "In our tests on 74 crystals, none a known magnet or with a U, 83 quadrupole couplings lay typically 10% from the measured ones, but small ones can be far off, and in four salts with nearly degenerate d orbitals Fe's Mössbauer splittings were mostly 1.6 to 3 times too large."}, "notes": ["The gradients are for atoms at rest. Vzz is the tensor's principal value of largest size. A coupling is the size of eQVzz/h, for the isotope's tabulated quadrupole moment Q (Stone, IAEA, INDC(NDS)-0833, 2021). A site's number counts its element's sites in the structure's order.", "Spin–orbit coupling is left out, which can move the gradients at and beside Pu. In our tests it moved some heavy elements' by next to nothing, and Bi's in Bi₂Se₃ by over half.", "The remaining notes are on the crystal's structure and ground state.", "r²SCAN+U can choose the wrong magnetic order, or give one to a crystal that really has none."], "caution": "Some of these results are doubtful; see the notes after them.", "structure": {"cell": {"a": 7.86, "b": 11.24, "c": 8.037}, "sites": [["La", "4a", 0, 0, 0], ["La", "8g", 0.2342, 0.2648, 0.25], ["Pu", "4b", 0, 0.5, 0], ["O", "4c", 0, 0.1343, 0.25], ["O", "4c", 0, 0.4221, 0.25], ["O", "4c", 0, 0.8711, 0.25], ["O", "16h", 0.2014, 0.3772, 0.5278]], "relaxed_in": "r²SCAN+U (U = 1 eV on Pu)", "starting_structure": "a calculated one from the Alexandria database"}, "values": {"sites": {"La1": {"Vzz_1e21_V_per_m2": -15.8, "asymmetry": 0.78, "Vzz_axis": "along c", "isotope": "139La", "quadrupole_coupling_size_MHz": 78.7, "highest_NQR_line_MHz": 15.8}, "La2": {"Vzz_1e21_V_per_m2": -13.2, "asymmetry": 0.77, "Vzz_axis": "towards a neighbouring O", "isotope": "139La", "quadrupole_coupling_size_MHz": 65.7, "highest_NQR_line_MHz": 13.2}, "Pu": {"Vzz_1e21_V_per_m2": null}, "O1": {"Vzz_1e21_V_per_m2": 2.12, "asymmetry": 1.0, "isotope": "17O", "quadrupole_coupling_size_MHz": 1.31, "highest_NQR_line_MHz": 0.347}, "O2": {"Vzz_1e21_V_per_m2": -2.08, "asymmetry": 0.07, "isotope": "17O", "quadrupole_coupling_size_MHz": 1.29, "highest_NQR_line_MHz": 0.386}, "O3": {"Vzz_1e21_V_per_m2": -1.07, "asymmetry": 0.55, "isotope": "17O", "quadrupole_coupling_size_MHz": 0.661, "highest_NQR_line_MHz": 0.188}, "O4": {"Vzz_1e21_V_per_m2": 2.76, "asymmetry": 0.07, "isotope": "17O", "quadrupole_coupling_size_MHz": 1.71, "highest_NQR_line_MHz": 0.513}}}, "ground_state": {"method": "r²SCAN+U", "program": "dft", "energy_above_hull_meV_per_atom": 0, "magnetic_order": "ferromagnetic", "kind_of_order_is_decided_in_this_method": false}, "notes_on_the_results": {"notes": ["In 10²¹ V/m², Vzz comes out as +65.7 (asymmetry 0.10) at Pu. That isn't given as a value, since the f shell may be partly filled, and this calculation can't be relied on for which of its orbitals are filled.", "The gradients are those of the magnetic state, whose order, uneven filling of the orbitals or slight distortion can give a site a gradient or an asymmetry that the structure's symmetry forbids. Where it makes a site's atoms differ, the largest is given. Vzz runs from +2.58 to +2.76 at O4. An NQR line leaves out the hyperfine field of that order, which would split it.", "Where the asymmetry is near 1, Vzz's sign and axis say little.", "The remaining notes are on the crystal's structure and ground state.", "The ground state's moments on plutonium are the spins alone, without the orbital moments that spin–orbit coupling brings. The real moments on plutonium, and their order, may be quite different, or they may vanish.", "The magnetic order is undecided, since the lowest states are too close to rank with confidence.", "The gap depends on the order: in r²SCAN+U and on the same k-points, another state, with opposed spins and no net moment, has a gap that is 0.07 eV wider.", "The electrons with a U may settle in several states, and this is the lowest that a search found in this cell."]}, "run_times": {"this_property": ["r²SCAN+U single point with electric field gradients (22 atoms, 144 k-points, spin-polarised): 2.1 min on 16 vCPUs (Intel Xeon)."]}}